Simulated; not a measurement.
{"formula": "Ca2NiNb2O8", "space_group": "C2/c", "property": "Bader charges", "method": {"name": "r²SCAN+U (U = 2.4 eV on Ni), with Bader's analysis of the density", "program": "our DFT code", "known_error": "In our tests on over 100 crystals, our DFT code's and VASP's mean charges of an element differed by 0.01 e in the median, and by about 0.3 e at most, in perchlorates, where our DFT code's match a calculation with all the electrons."}, "notes": ["Sites are numbered by element in the order of the structure's list, and are given only where an element's atoms differ by 0.05 e or more.", "A Bader charge is not an oxidation state: in a salt it's usually smaller, and in an alloy it also counts how the atoms share the space.", "Our own script averages the atoms' charges, and gives any maximum of the density on a bond between two like atoms of a non-metal or metalloid to those atoms.", "The remaining notes are on the crystal's structure and ground state.", "In our tests on oxides of divalent Mn or Ni, the gap in r²SCAN with a U was mostly too narrow, by up to 1.8 eV.", "r²SCAN+U can choose the wrong magnetic order, or give one to a crystal that really has none."], "caution": "The crystal's structure or ground state is in some doubt; see the notes after the results.", "values": {"mean_charges_e": {"Ca": 1.58, "Ni": 1.4, "Nb": 2.8, "O": -1.27}, "charges_of_unlike_sites_e": {"O1": -1.18, "O2": -1.26, "O3": -1.35, "O4": -1.29}, "mean_basin_volumes_Å3": {"Ca": 11.3, "Ni": 9.5, "Nb": 9.6, "O": 13.2}}, "structure": {"cell": {"a": 18.664, "b": 6.181, "c": 5.432, "beta": 91.01}, "sites": [["Ca", "8f", 0.2073, 0.193, 0.2443], ["Ni", "4e", 0, 0.1348, 0.25], ["Nb", "8f", 0.1091, 0.3421, 0.7622], ["O", "8f", 0.0556, 0.1409, 0.5847], ["O", "8f", 0.0684, 0.3695, 0.0996], ["O", "8f", 0.1818, 0.4451, 0.5199], ["O", "8f", 0.1826, 0.1439, 0.8466]], "relaxed_in": "r²SCAN+U (U = 2.4 eV on Ni)", "starting_structure": "a calculated one from the Materials Project"}, "ground_state": {"method": "r²SCAN+U", "program": "our DFT code", "energy_above_hull_meV_per_atom": 114, "magnetic_order": "ferromagnetic", "kind_of_order_is_decided_in_this_method": false}, "notes_on_the_results": {"notes": ["The remaining notes are on the crystal's structure and ground state.", "The magnetic order is undecided, since the lowest states are too close to rank with confidence.", "The gap depends on the order: in r²SCAN+U and on the same k-points, another state, with opposed spins and no net moment, has a gap that is 0.10 eV wider."]}, "run_times": {"this_property": ["Our DFT code, r²SCAN+U single point with Bader charges (26 atoms, 120 k-points, spin-polarised): 61 s on 16 vCPUs (AMD EPYC)."]}}